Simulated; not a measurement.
{"formula": "TiV2Ir5", "space_group": "Pbam", "property": "magnetic ground state among collinear orders", "method": {"name": "r²SCAN", "program": "dft", "known_error": "On metals of V to Ni other than oxides and halides in our tests, it told rightly whether a magnet has a net moment or is an antiferromagnet in 82 of 96, made strong magnets' net moments 14% too large on average, and gave moments to 13 of 22 that have no magnetic order. Its competing phases and elements may have used any of our builds. Put on one zero, their energies agreed within 0.13 meV per atom in nine of ten, but about one magnetic run in fifty ended in another state."}, "notes": ["The moments are spins alone, and a site's is that within a sphere whose radius is about 0.4 of its atom's shortest bond.", "A label such as Ir1 counts that element's sites, in the structure's order.", "The values with spin–orbit coupling rest on a further run, with no atom moved and the spins started along c. All the others leave it out.", "The polarisation is averaged over about 0.1 eV.", "Moments that are too large can reverse the polarisation's sign, as they do in iron.", "In our tests r²SCAN made most magnetic metals' net moments too large, a few by over half. A weak moment can be several times too large, and even a large one may not be real."], "caution": "Some of these results are doubtful; see the notes after them.", "structure": {"cell": {"a": 5.423, "b": 10.805, "c": 3.86}, "sites": [["Ti", "2a", 0, 0, 0], ["V", "4h", 0.2107, 0.3641, 0.5], ["Ir", "2c", 0, 0.5, 0], ["Ir", "4g", 0.0216, 0.7505, 0], ["Ir", "4h", 0.2348, 0.1232, 0.5]], "relaxed_in": "r²SCAN", "starting_structure": "a calculated one from the Alexandria database"}, "values": {"magnetic_order": "ferromagnetic", "kind_of_order_is_decided_in_this_method": true, "net_moment_μB_per_formula_unit": 0.89, "magnetisation_T": 0.092, "site_moments_μB": {"Ti": 0.1, "V": 0.51, "Ir1": -0.08, "Ir2": -0.09, "Ir3": -0.04}, "spin_polarisation_at_fermi_level_percent": 31, "with_spin_orbit": {"sizes_of_spin_moments_μB": {"V": 0.46}, "net_spin_moment_μB_per_formula_unit": 0.81}, "without_it_on_the_same_k_points": {"sizes_of_spin_moments_μB": {"V": 0.49}, "net_spin_moment_μB_per_formula_unit": 0.87}, "list_of_orders": [{"order": "parallel spins", "energy_meV_per_magnetic_atom": 0}, {"order": "spins opposed in all of the V–V pairs at 3.66 Å and none at 3.72 Å (0.3 μB on V)", "energy_meV_per_magnetic_atom": 7.9}, {"order": "spins opposed in all of the V–V pairs at 3.66 Å and all at 3.72 Å (0.4 μB on V)", "energy_meV_per_magnetic_atom": 8.7}, {"order": "spins opposed in half of the V–V pairs at 3.66 Å and all at 3.72 Å (0.3 μB on V)", "energy_meV_per_magnetic_atom": 8.9}]}, "ground_state": {"method": "r²SCAN", "program": "dft", "energy_above_hull_meV_per_atom": 85}, "notes_on_the_results": {"notes": ["By their coarse meshes of k-points, the list's energies can be several meV off.", "DFT often gives a metal weak moments that the real one lacks, so this one's may not be real.", "This is the lowest state found from 13 collinear starts. The list's distances and energies, per V, are from rougher runs with fewer k-points, on the structure relaxed from parallel spins. With the two compared states relaxed and with the full k-points, the best other state lies 7.1 meV per V higher. The list leaves out further states, from +9.4 up."]}}